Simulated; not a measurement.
{"formula": "LaNi5", "space_group": "P6/mmm", "property": "relaxed structure and ground state", "method": {"name": "MS2", "program": "VASP 6.6.1", "in_general": "The crystal is relaxed with density functional theory in VASP, a plane-wave PAW code, using MS2, a meta-GGA functional, with spin. DFT starts from a learned potential's guess (PET-MAD or PET-OMat) where that lies near the starting structure, and from the starting structure too where the guess goes far. A few collinear magnetic orders are tried wherever a moment survives, and the relaxation keeps the starting symmetry unless such an order lowers it. All this is at 0 K, for perfectly ordered crystals, without zero-point energy, spin–orbit coupling, a Hubbard U or long-range dispersion forces. VASP gives the energies, forces and stresses, and our own optimiser moves the atoms and the cell, with the stress corrected for the finite cutoff. In our tests, runs on one structure settled in states up to 0.17 eV per atom apart, and volumes were up to 8% too small.", "caveats": ["In our tests on magnetic metals, MS2's runs in VASP on one structure settled in states up to 0.17 eV per atom apart."]}, "structure": {"cell": {"a": 4.941, "c": 3.908}, "sites": [["La", "1a", 0, 0, 0], ["Ni", "2c", "1/3", "2/3", 0], ["Ni", "3g", 0.5, 0, 0.5]], "relaxed_in": "MS2", "starting_structure": "a measured one from the Crystallography Open Database", "before_relaxation": {"space_group": "P6/mmm", "cell": {"a": 5.013, "c": 3.987}, "sites": [["La", "1a", 0, 0, 0], ["Ni", "2c", "1/3", "2/3", 0], ["Ni", "3g", 0.5, 0, 0.5]]}}, "values": {"volume_Å3_per_atom": 13.77, "density_g_per_cm3": 8.69, "formation_energy_eV_per_atom": -0.207, "band_gap_eV": 0.0, "magnetic_order": "ferromagnetic", "net_spin_moment_μB_per_formula_unit": 2.02, "largest_atomic_spin_moment_μB": 0.52}, "measured": ["Measured at an unlisted temperature: a = 5.013 Å and c = 3.987 Å (Kisi et al., Journal of Alloys and Compounds, 1992; COD 1000025). The relaxed volume is 4.8% smaller."], "notes_on_the_results": {"notes": ["Relaxed LaNi₅: space group P6/mmm, 6 atoms in the primitive cell, 13.77 Å³ per atom, 8.69 g/cm³", "Neighbours: La has 18 Ni (6 at 2.85 and 12 at 3.15 Å) and 2 La at 3.91 Å. Ni1 has 9 Ni (6 at 2.42 and 3 at 2.85 Å) and 3 La at 2.85 Å. Ni2 has 8 Ni (4 at 2.42 and 4 at 2.47 Å) and 4 La at 3.15 Å [icosahedron].", "Formation energy: −0.207 eV per atom, from double hcp La (space group P6_3/mmc) and ferromagnetic fcc Ni (space group Fm-3m).", "Magnetism: ferromagnetic, with a net moment of 2.02 μB per formula unit (μ₀M = 0.284 T). The moments within atomic spheres, whose radii are about 0.4 of each atom's shortest bond and so grow with it, are La −0.08, Ni1 0.45, Ni2 0.52 μB.", "This is the lowest state found from 11 collinear starts. On the structure relaxed from parallel spins, rougher runs with fewer k-points give the states these energies in meV per Ni, by the share of pairs that are opposed: parallel, 0; all of Ni2–Ni2 at 3.91 Å (0.5 μB on only 3/5 of the Ni), +17.0; 1/3 of Ni1–Ni1 at 2.85 Å and none of Ni2–Ni2 at 3.91 Å (0.4 μB on only 4/5 of the Ni), +28. With each relaxed and with the full k-points, the best other state lies 16.2 meV per Ni higher. The list leaves out further states, from +33 up.", "Band gap (MS2): none, so it is a metal. The density of states at the Fermi level, averaged over about 0.1 eV, is 0.65 per eV per atom. Its spin polarisation is 46%, in favour of the minority spin."]}, "run_times": {"this_calculation": ["VASP, MS2 single point, 9 runs (light settings): from 5.5 min (6 atoms, 80 k-points, spin-polarised) to 99 min (12 atoms, 196 k-points, spin-polarised) on 4 vCPUs, summing to 4.0 h.", "VASP, MS2 single point, 6 runs (spin-polarised): from 10 min (6 atoms, 640 k-points) to 99 min (12 atoms, 192 k-points, light settings) on 16 vCPUs, summing to 6.8 h.", "The learned potential PET-OMat, finite-difference Hessian to precondition DFT's relaxation, 2 runs: 8 s (12 atoms) and 9 s (6 atoms) on 4 vCPUs.", "VASP, MS2 relaxation, 2 runs (spin-polarised): 17 min (6 atoms, 288 k-points, 4 steps) and 34 min (12 atoms, 144 k-points, 3 steps) on 16 vCPUs.", "VASP, MS2 single point with band energies (6 atoms, 640 k-points, bands at 148 k-points, spin-polarised): 12 min on 16 vCPUs (Intel Xeon).", "Together these used 141 vCPU-hours."]}}